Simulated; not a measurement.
{"formula": "RbCoIrCl6", "space_group": "C2", "property": "electric field gradients and quadrupole couplings", "method": {"name": "r²SCAN+U+rVV10 (U = 2.3 eV on Co)", "program": "dft", "known_error": "These runs use the DFT code's usual PAW data, as the ground state did."}, "notes": ["The gradients are for atoms at rest. Vzz is the tensor's principal value of largest size. A coupling is the size of eQVzz/h, for the isotope's tabulated quadrupole moment Q (Stone, IAEA, INDC(NDS)-0833, 2021). A site's number counts its element's sites in the structure's order.", "Spin–orbit coupling is left out, which can move the gradients at and beside Ir. In our tests it moved some heavy elements' by next to nothing, and Bi's in Bi₂Se₃ by over half.", "The gradients are those of the magnetic state, whose order, uneven filling of the orbitals or slight distortion can give a site a gradient or an asymmetry that the structure's symmetry forbids. Where it makes a site's atoms differ, the largest is given. An NQR line leaves out the hyperfine field of that order, which would split it.", "The remaining notes are on the crystal's structure and ground state.", "The crystal's structure is within 0.1 Å of space group P312.", "In our tests on five chlorides and bromides, the gap in r²SCAN with a U was up to 1.5 eV too narrow.", "With spin–orbit coupling a gap in r²SCAN+U+rVV10 is usually too narrow, so it needn't be nearer the real one than the gap without.", "r²SCAN+U+rVV10 can choose the wrong magnetic order, or give one to a crystal that really has none.", "With a U, an order of the d orbitals can distort a crystal far more than it really does."], "caution": "The crystal's structure or ground state is in some doubt; see the notes after the results.", "values": {"sites": {"Rb": {"Vzz_1e21_V_per_m2": -4.6, "asymmetry": 0.01, "isotope": "87Rb", "quadrupole_coupling_size_MHz": 14.9, "highest_NQR_line_MHz": 7.43}, "Co": {"Vzz_1e21_V_per_m2": 8.5, "asymmetry": 0.06, "isotope": "59Co", "quadrupole_coupling_size_MHz": 86.3, "highest_NQR_line_MHz": 18.5}, "Ir": {"Vzz_1e21_V_per_m2": 1.9, "asymmetry": 0.01, "Vzz_axis": "along c", "isotope": "191Ir", "quadrupole_coupling_size_MHz": 37.5, "highest_NQR_line_MHz": 18.8}, "Cl1": {"Vzz_1e21_V_per_m2": 16.9, "asymmetry": 0.74, "isotope": "35Cl", "quadrupole_coupling_size_MHz": 33.4, "highest_NQR_line_MHz": 18.2}, "Cl2": {"Vzz_1e21_V_per_m2": 16.9, "asymmetry": 0.73, "isotope": "35Cl", "quadrupole_coupling_size_MHz": 33.4, "highest_NQR_line_MHz": 18.1}, "Cl3": {"Vzz_1e21_V_per_m2": 16.9, "asymmetry": 0.73, "isotope": "35Cl", "quadrupole_coupling_size_MHz": 33.3, "highest_NQR_line_MHz": 18.1}}}, "structure": {"cell": {"a": 6.166, "b": 10.752, "c": 7.358, "beta": 90.01}, "sites": [["Rb", "2a", 0, 0, 0], ["Co", "2b", 0, 0.6671, 0.5], ["Ir", "2b", 0, 0.334, 0.5], ["Cl", "4c", 0.1357, 0.4946, 0.6843], ["Cl", "4c", 0.1701, 0.1835, 0.6835], ["Cl", "4c", 0.1871, 0.8235, 0.6821]], "relaxed_in": "r²SCAN+U+rVV10 (U = 2.3 eV on Co)", "starting_structure": "a calculated one from the Alexandria database"}, "ground_state": {"method": "r²SCAN+U+rVV10", "program": "dft", "energy_above_hull_meV_per_atom": 28, "magnetic_order": "ferromagnetic", "kind_of_order_is_decided_in_this_method": false}, "notes_on_the_results": {"notes": ["By Löwdin's projections in the DFT code, Ir's d orbitals hold 7.65 electrons, and dxy + dx²−y² − (dxz + dyz)/2 − dz² is +0.02, with z along the axis of Vzz. These counts move charge from anions to cations, so they compare only between sites with like neighbours, and to about 0.03 electron. A positive imbalance makes Vzz more positive, but uneven p orbitals, which aren't counted, often outweigh it.", "The gradient at Ir is less sure than the known error says.", "The remaining notes are on the crystal's structure and ground state.", "The crystal's relaxation began in space group P312 with 9 atoms in the primitive cell, and didn't keep that symmetry.", "The magnetic order is undecided, since the lowest states are too close to rank with confidence.", "The electrons with a U may settle in several states, and this is the lowest that a search found in this cell."]}, "run_times": {"this_property": ["r²SCAN+U+rVV10 single point with electric field gradients (9 atoms, 180 k-points, spin-polarised): 2.3 min on 4 vCPUs (Intel Xeon).", "r²SCAN+U+rVV10 single point (9 atoms, 180 k-points, spin-polarised): 25 s on 16 vCPUs (AMD EPYC).", "Together these used 16 vCPU-minutes."]}}